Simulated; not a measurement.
{"formula": "C2H6N2O", "space_group": "P2_12_12_1", "property": "electric field gradients and quadrupole couplings", "method": {"name": "r²SCAN+rVV10", "program": "dft", "known_error": "In our tests on 74 crystals, 83 quadrupole couplings of various elements lay typically 10% from the measured ones, and within 25% four times in five, though small ones can be far off."}, "notes": ["The gradients are for atoms at rest. Vzz is the tensor's principal value of largest size. A coupling is the size of eQVzz/h, for the isotope's tabulated quadrupole moment Q (Stone, IAEA, INDC(NDS)-0833, 2021). A site's number counts its element's sites in the structure's order.", "Our tests had no ²H, and no ¹⁴N in a molecule. Where water or a CH₃, NH₃ or NH₄ group turns, a measured coupling is an average, and can be far smaller.", "The remaining notes are on the crystal's structure and ground state.", "In a crystal of molecules, the gap in r²SCAN+rVV10 was typically 35 to 45% narrower than by G₀W₀ in our tests."], "caution": "Some of these results are doubtful; see the notes after them.", "structure": {"cell": {"a": 6.594, "b": 6.527, "c": 8.564}, "sites": [["C", "4a", 0.1381, 0.1541, 0.3169], ["C", "4a", 0.1878, 0.5173, 0.8323], ["H", "4a", 0.0151, 0.1941, 0.2366], ["H", "4a", 0.0637, 0.2349, 0.8707], ["H", "4a", 0.0818, 0.0409, 0.3995], ["H", "4a", 0.1527, 0.3594, 0.5119], ["H", "4a", 0.2103, 0.3365, 0.026], ["H", "4a", 0.2375, 0.9148, 0.7514], ["O", "4a", 0.125, 0.5355, 0.6944], ["N", "4a", 0.1556, 0.3452, 0.9156], ["N", "4a", 0.209, 0.3306, 0.4036]], "relaxed_in": "r²SCAN+rVV10", "starting_structure": "a measured one from the Crystallography Open Database"}, "values": {"sites": {"C1": {"Vzz_1e21_V_per_m2": 3.1, "asymmetry": 0.11}, "C2": {"Vzz_1e21_V_per_m2": 2.74, "asymmetry": 0.05}, "H1": {"Vzz_1e21_V_per_m2": 2.68, "asymmetry": 0.07, "isotope": "2H", "quadrupole_coupling_size_MHz": 0.185, "highest_NQR_line_MHz": 0.142}, "H2": {"Vzz_1e21_V_per_m2": 3.2, "asymmetry": 0.19, "isotope": "2H", "quadrupole_coupling_size_MHz": 0.221, "highest_NQR_line_MHz": 0.177}, "H3": {"Vzz_1e21_V_per_m2": 2.77, "asymmetry": 0.08, "isotope": "2H", "quadrupole_coupling_size_MHz": 0.191, "highest_NQR_line_MHz": 0.147}, "H4": {"Vzz_1e21_V_per_m2": 3.24, "asymmetry": 0.22, "isotope": "2H", "quadrupole_coupling_size_MHz": 0.224, "highest_NQR_line_MHz": 0.18}, "H5": {"Vzz_1e21_V_per_m2": 3.37, "asymmetry": 0.18, "isotope": "2H", "quadrupole_coupling_size_MHz": 0.233, "highest_NQR_line_MHz": 0.185}, "H6": {"Vzz_1e21_V_per_m2": 2.75, "asymmetry": 0.06, "isotope": "2H", "quadrupole_coupling_size_MHz": 0.19, "highest_NQR_line_MHz": 0.146}, "O": {"Vzz_1e21_V_per_m2": -12.3, "asymmetry": 0.97, "isotope": "17O", "quadrupole_coupling_size_MHz": 7.59, "highest_NQR_line_MHz": 2.02}, "N1": {"Vzz_1e21_V_per_m2": -7.98, "asymmetry": 0.31, "Vzz_axis": "at 87° to the line to its nearest atom, an H", "isotope": "14N", "quadrupole_coupling_size_MHz": 3.94, "highest_NQR_line_MHz": 3.27}, "N2": {"Vzz_1e21_V_per_m2": -9.08, "asymmetry": 0.27, "Vzz_axis": "at 85° to the line to its nearest atom, an H", "isotope": "14N", "quadrupole_coupling_size_MHz": 4.49, "highest_NQR_line_MHz": 3.67}}}, "ground_state": {"method": "r²SCAN+rVV10", "program": "dft", "energy_above_hull_meV_per_atom": 66, "magnetic_order": "none"}, "notes_on_the_results": {"notes": ["By Löwdin's projections, N1's p orbital along the axis of Vzz holds 1.70 electrons, and the two across it 1.29 each on average; N2's p orbital along the axis of Vzz holds 1.67 electrons, and the two across it 1.23 each on average. These counts move charge from anions to cations, so they compare only between sites with like neighbours, and to about 0.03 electron. In our tests such counts followed large changes of a gradient, but not always those of about 10%.", "Where the asymmetry is near 1, Vzz's sign and axis say little.", "The remaining notes are on the crystal's structure and ground state.", "Its volume ends 5% smaller than in the measured structure from which it began. The calculation leaves out thermal and zero-point expansion."]}, "run_times": {"this_property": ["r²SCAN+rVV10 single point with electric field gradients (44 atoms, 96 k-points): 22 s on 16 vCPUs (Intel Xeon).", "r²SCAN+rVV10 single point (44 atoms, 96 k-points): 21 s on 16 vCPUs (Intel Xeon).", "Together these used 11 vCPU-minutes."]}}